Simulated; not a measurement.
{"formula": "RbClO3", "space_group": "R3m", "property": "orbital make-up of the electronic states", "method": {"name": "r²SCAN, with Löwdin's projections of the states", "program": "our DFT code", "known_error": "In our tests on 61 crystals, our DFT code and VASP agreed within 0.05 eV on a centre and 1 point on a share nine times in ten, but another choice of orbitals often changes a share by 10 to 60% of itself, and typically moves a centre by 0.1 eV, or by 0.3 for an early metal's d and 0.7 for a metal's p."}, "notes": ["Our DFT code projects the states on free atoms' orbitals, made orthogonal by Löwdin's method, and our own script averages over energy, so counts and shares are approximate.", "A shell's centre is the mean energy of the middle 80% of its filled states, over all its element's atoms, and its marks are the means around their 10% and 90% points. Its count includes its share of the bonds, so a formally empty shell has one too.", "What a shell has below the lowest energy that is counted, as in the 2s bands of N, O and F, is left out, so its count can be short.", "Energies are from the valence-band top, and states are counted down to −12 eV, or −17 for Rb 4p. A shell may have gaps between its marks, so its centre is a mean and needn't be a level. Weight in a distant band can pull a mark far out, and the centre too.", "The shares of the highest filled and the lowest empty state are means over any states that are degenerate with them. Those within 0.3 eV can differ, since a flatter band nearby can outweigh that state.", "The rest of the states lies in shells that aren't named, such as most elements' outer s, or in no orbital, as between the atoms. Most metals' empty p shells aren't projected on, so their neighbours' counts and shares take in part of that weight.", "These states are calculated without spin–orbit coupling, which would split Rb 4p.", "The remaining notes are on the crystal's structure and ground state.", "The gap in r²SCAN is typically 20 to 30% too narrow, by our tests."], "caution": "The crystal's structure or ground state is in some doubt; see the notes after the results.", "structure": {"cell": {"a": 6.077, "c": 8.113}, "sites": [["Rb", "3a", 0, 0, 0], ["Cl", "3a", 0, 0, 0.4665], ["O", "9b", 0.1314, 0.8686, 0.3961]], "relaxed_in": "r²SCAN", "starting_structure": "a measured one from the Crystallography Open Database"}, "values": {"filled_shells": {"Rb 4p": {"electrons_per_atom": 6.0, "centre_eV": -8.55, "lower_mark_eV": -8.7, "upper_mark_eV": -8.2}, "Cl 3p": {"electrons_per_atom": 2.4, "centre_eV": -6.66, "lower_mark_eV": -9.1, "upper_mark_eV": -2.2}, "O 2p": {"electrons_per_atom": 4.8, "centre_eV": -2.65, "lower_mark_eV": -7.1, "upper_mark_eV": -0.4}}, "shares_within_0.3_eV_of_the_valence_band_top_percent": {"O 2p": 72, "Cl 3p": 13, "the rest": 14}, "shares_within_0.3_eV_of_the_conduction_band_bottom_percent": {"Cl 3p": 45, "O 2p": 34, "the rest": 21}, "shares_of_the_highest_filled_state_percent": {"O 2p": 68, "Cl 3p": 17, "the rest": 15}, "shares_of_the_lowest_empty_state_percent": {"Cl 3p": 46, "O 2p": 33, "the rest": 21}}, "ground_state": {"method": "r²SCAN", "program": "our DFT code", "energy_above_hull_meV_per_atom": 97, "magnetic_order": "none"}, "notes_on_the_results": {"notes": ["The highest energy at which Rb 4p holds most of the states is −8.39 eV, and the next band begins 1.05 eV above that.", "The remaining notes are on the crystal's structure and ground state.", "Learned potentials relaxed some other structures of this formula and put them higher, and DFT didn't calculate them, so one may still be lower."]}, "run_times": {"this_property": ["Our DFT code, r²SCAN single point with density of states (5 atoms, 6×6×6 k-mesh, 13×13×13 k-mesh for the density of states): 21 s on 4 vCPUs (AMD EPYC)."]}}